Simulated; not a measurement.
{"formula": "K3LiNp2O6", "space_group": "C2/m", "property": "relaxed structure and formation energy", "method": {"name": "r²SCAN", "program": "dft", "known_error": "On compounds of Pa to Cm in our tests, with or without rVV10, it missed over 50 measured formation enthalpies by 0.07 to 0.08 eV per atom and 147 volumes by 2.2% on average."}, "notes": ["A learned potential took the relaxation's first steps, and DFT finished it. No distortion of lower symmetry was looked for, except any that an order of spins or orbitals brings, so the crystal may be unstable against one.", "The values with spin–orbit coupling rest on a further run, with no atom moved and the spins started along c. All the others leave it out. With Pa to Cm we haven't tested the coupling's effect on the formation energy against measurement, and it can differ much between functionals and between programs.", "The hull is built from a list of measured and predicted phases of these elements, in the same method. Most of those were relaxed by a learned potential and then loosely by DFT, which in a few left the potential's cell as it was.", "In our tests the cohesive energies of Th to Cm missed by up to 1 eV per atom.", "A label such as K1 counts that element's sites, in the structure's order.", "The formation energy is relative to bcc K, bcc Li, α-Np and O₂ molecules.", "Our list of phases has no other structure of this formula, so none was compared.", "A partly filled 5f shell has several states in r²SCAN, and a calculation can end in one that is up to 0.1 eV per atom above the lowest, with another gap and another ranking of the magnetic orders.", "The moments on neptunium are the spins alone, without the orbital moment, which opposes the spin and is usually as large or larger. The real moments on neptunium, and their order, may be quite different, or they may vanish.", "Neptunium has no stable isotope, so this crystal is radioactive.", "With spin–orbit coupling a gap in r²SCAN is usually too narrow, so it needn't be nearer the real one than the gap without.", "r²SCAN can choose the wrong magnetic order, or give one to a crystal that really has none."], "caution": "Some of these results are doubtful; see the notes after them.", "structure": {"cell": {"a": 6.008, "b": 10.462, "c": 6.465, "beta": 107.56}, "sites": [["K", "2a", 0, 0, 0], ["K", "4g", 0, 0.3458, 0], ["Li", "2d", 0, 0.5, 0.5], ["Np", "4h", 0, 0.167, 0.5], ["O", "4i", 0.2072, 0, 0.6863], ["O", "8j", 0.2444, 0.3191, 0.6939]], "relaxed_in": "r²SCAN", "before_relaxation": {"source": "a calculated one from the Alexandria database", "space_group": "C2/m", "cell": {"a": 5.995, "b": 10.415, "c": 6.535, "beta": 107.49}, "sites": [["K", "2a", 0, 0, 0], ["K", "4g", 0, 0.3439, 0], ["Li", "2d", 0, 0.5, 0.5], ["Np", "4h", 0, 0.167, 0.5], ["O", "4i", 0.2052, 0, 0.6858], ["O", "8j", 0.2436, 0.3194, 0.6907]]}}, "values": {"formation_energy_eV_per_atom": -2.644, "energy_above_hull_meV_per_atom": 40, "cohesive_energy_eV_per_atom": 5.13, "band_gap_eV": 1.34, "gap_is_direct": true, "least_direct_gap_eV": 1.34, "density_g_per_cm3": 5.95, "volume_Å3_per_atom": 16.14, "magnetic_order": "antiferromagnetic", "kind_of_order_is_decided_in_this_method": true, "net_moment_μB_per_formula_unit": 0.0, "formation_energy_with_spin_orbit_eV_per_atom": -2.645, "band_gap_with_spin_orbit_eV": 1.16, "dimensions_of_bonding": 3, "is_polar": false, "nearest_neighbours_Å": {"Np–O": 2.26, "Li–O": 2.41, "K–O": 2.68}, "neighbours": {"K1": "6 O (2 at 2.68 and 4 at 2.83 Å) [KO₆ octahedron, angles 75 to 105°]", "K2": "6 O (2 at 2.72, 2 at 2.77 and 2 at 2.81 Å) [KO₆ octahedron, angles 74 to 109°]", "Li": "6 O (2 at 2.41 and 4 at 2.49 Å) [LiO₆ octahedron, angles 81 to 99°]", "Np": "6 O (2 at 2.26 and 4 at 2.27 Å) [NpO₆ octahedron, angles 79 to 96°]", "O1": "2 Np at 2.27 Å, 1 Li at 2.41 Å and 3 K (1 at 2.68 and 2 at 2.77 Å)", "O2": "2 Np at 2.26 and 2.27 Å, 1 Li at 2.49 Å and 3 K (1 at 2.72, 1 at 2.81 and 1 at 2.83 Å)"}, "shortest_distances_of_other_pairs_Å": {"K–K": 3.23, "Np–Np": 3.47, "Li–Np": 3.48, "K–Li": 3.61, "K–Np": 3.67}, "lowest_mixture_of_other_formulas": [{"formula": "K2NpO3", "space_group": "C2/c", "share_of_atoms": 0.75, "formation_energy_eV_per_atom": -2.633, "structure_is_by_analogy": true}, {"formula": "Li2O", "space_group": "Fm-3m", "share_of_atoms": 0.125, "formation_energy_eV_per_atom": -1.982, "structure_is_from": "the Materials Project"}, {"formula": "NpO2", "space_group": "Fm-3m", "share_of_atoms": 0.125, "formation_energy_eV_per_atom": -3.689, "structure_is_from": "the Materials Project"}], "energy_above_that_mixture_meV_per_atom": 40}, "notes_on_the_results": {"notes": ["Through its 6 O, Li shares edges with 6 Np. Through its 6 O, Np shares edges with 3 Li and 3 Np. That count leaves out K.", "Its gap is called direct or indirect in the zone of the magnetic cell, which is 4 times as large as the crystal's primitive cell and folds its bands. r²SCAN puts the filled 5f levels of neptunium too high and the empty ones too low, so the real gap may be much wider than r²SCAN's, as it was by 1.5 to 2 eV in our tests of three dioxides.", "Its band edges weren't searched for again with spin–orbit coupling, so its gap with that may be too wide."]}, "run_times": {"relaxation_and_ground_state": ["The learned potential PET-OMat, first guess at the structure, which DFT may not use (12 atoms): 13 s on 4 vCPUs (AMD EPYC).", "r²SCAN single point, 5 runs (12 atoms): from 11 s (60 k-points, light settings) to 46 s (60 k-points, spin-polarised) on 4 vCPUs (Intel Xeon), summing to 2.3 min.", "r²SCAN single point, 13 runs (spin-polarised): from 19 s (24 atoms, 30 k-points, light settings) to 9.2 min (48 atoms, 16 k-points, light settings) on 16 vCPUs (Intel Xeon), summing to 16 min.", "r²SCAN single point (48 atoms, 60 k-points, spin-polarised): 15 min on 32 vCPUs (Intel Xeon).", "r²SCAN relaxation, 2 runs (spin-polarised): 53 s (12 atoms, 60 k-points, 7 steps) and 7.0 min (48 atoms, 16 k-points, 5 steps) on 16 vCPUs (Intel Xeon).", "r²SCAN single point with band energies, 2 runs (48 atoms, 60 k-points, spin-polarised): 13 min (bands at 31 k-points) and 13 min (bands at 89 k-points) on 32 vCPUs (Intel Xeon).", "r²SCAN single point with band energies (48 atoms, 12 k-points, bands at 11 k-points, spin-polarised): 6.0 min on 16 vCPUs (Intel Xeon).", "r²SCAN+SOC single point with band energies (48 atoms, 12 k-points, bands at 11 k-points): 63 min on 32 vCPUs (Intel Xeon).", "Together these used 63 vCPU-hours."]}}